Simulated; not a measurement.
{"formula": "SrHI", "space_group": "P4/nmm", "property": "one free layer's structure and bands, and the energy to peel it off the crystal", "method": {"name": "r²SCAN+rVV10, with HSE06 for the gap that is marked so", "program": "dft", "known_error": "In our tests its exfoliation energies lay within the wide scatter of measurements for three crystals and 35% under the one measurement for a fourth, the gaps of 11 monolayers were on average a fifth narrower than tunnelling spectra give on a substrate (which itself narrows them), and the ionisation energies of three dichalcogenides were within 0.15 eV of the usual values on a substrate, so that with the narrow gaps their affinities came out 0.4 to 0.6 eV too large, while wide-gap BN's ionisation energy was 1.5 eV too small. Those tests were all without HSE06."}, "notes": ["The layer's other figures leave out spin–orbit coupling.", "The shortest contact between the crystal's layers is I–I.", "The layer was relaxed with about 14 Å of vacuum between its images, keeping its symmetry, and wasn't tested for distortions or unstable vibrations. Its cell is converged to about 0.3% by its stress, with any steps made between relaxations in fixed cells.", "The space group and the ground state are the bulk crystal's, as are the sizes of the errors in the later notes, though their warnings about the method hold for the layer too.", "The remaining notes are on the crystal's structure and ground state.", "The gap in r²SCAN+rVV10 is typically 20 to 30% too narrow, by our tests.", "With spin–orbit coupling a gap in r²SCAN+rVV10 is usually too narrow, so it needn't be nearer the real one than the gap without."], "caution": "Some of these results are doubtful; see the notes after them.", "structure": {"free_layer": {"layer_group_in_its_standard_setting": "p4/nmm", "cell": {"a": 4.24, "b": 4.24, "gamma": 90.0}, "columns": ["element", "x", "y", "height_Å"], "atoms": [["Sr", 0.5, 0.5, -1.328], ["Sr", 0.0, 0.0, 1.328], ["H", 0.0, 0.5, 0.0], ["H", 0.5, 0.0, 0.0], ["I", 0.0, 0.0, -2.9], ["I", 0.5, 0.5, 2.9]], "relaxed_in": "r²SCAN+rVV10"}, "bulk_crystal": {"origin_choice": 2, "cell": {"a": 4.303, "c": 8.381}, "sites": [["Sr", "2c", 0.25, 0.25, 0.1551], ["H", "2a", 0.75, 0.25, 0], ["I", "2c", 0.25, 0.25, 0.6678]], "relaxed_in": "r²SCAN+rVV10", "starting_structure": "a calculated one from the Materials Project"}}, "values": {"exfoliation_energy_meV_per_Å2": 15.8, "exfoliation_energy_meV_per_atom": 49, "layer_band_gap_eV": 4.44, "layer_gap_is_direct": false, "layer_least_direct_gap_eV": 4.58, "layer_valence_top_at": "a point 0.3 of the way from Γ to M", "layer_conduction_bottom_at": "Γ", "layer_band_gap_hse06_eV": 4.97, "layer_band_gap_with_spin_orbit_eV": 4.31, "layer_ionisation_energy_eV": 6.8, "layer_electron_affinity_eV": 2.36, "layer_magnetic_order": "none", "layer_thickness_between_outermost_nuclei_Å": 5.8, "layer_strain_when_freed_percent": -1.5, "layer_spacing_in_the_crystal_Å": 8.38, "shortest_contact_between_layers_Å": 4.14}, "ground_state": {"method": "r²SCAN+rVV10", "program": "dft", "energy_above_hull_meV_per_atom": 0, "magnetic_order": "none"}, "notes_on_the_results": {"notes": ["Where the edges lie is less sure than the gap, since other valleys may come close.", "In HSE06, by the DFT code, at the same positions and without spin–orbit coupling, the layer's gap is 4.97 eV, indirect by 0.14 eV. The crystal's gap in HSE06 is 4.09 eV.", "In the DFT code's r²SCAN+rVV10, the layer's gap is 4.31 eV with spin–orbit coupling and 4.44 eV without."]}, "run_times": {"this_property": ["r²SCAN+rVV10 single point, 5 runs (6 atoms): from 6 s to 10 s (both of those: 144 k-points) on 4 vCPUs (AMD EPYC), summing to 42 s.", "r²SCAN+rVV10 relaxation in a fixed cell, 4 runs (6 atoms, 36 k-points, cell with vacuum): from 11 s (4 steps) to 15 s (5 steps) on 4 vCPUs (AMD EPYC), summing to 49 s.", "r²SCAN+rVV10 single point with band energies, 8 runs (6 atoms, cell with vacuum): from 7 s (36 k-points, bands at 6 k-points) to 19 s (36 k-points, bands at 43 k-points) on 4 vCPUs (AMD EPYC), summing to 84 s.", "HSE06 single point with band energies, 2 runs (6 atoms, bands at 3 k-points): 11 s (75 k-points) and 13 s (25 k-points, cell with vacuum) on 16 vCPUs (AMD EPYC).", "r²SCAN+rVV10+SOC single point with band energies, 2 runs (6 atoms, 25 k-points, cell with vacuum): 8 s (bands at 11 k-points) and 9 s (with a search for the band edges over many further k-points) on 16 vCPUs (AMD EPYC).", "Together these used 23 vCPU-minutes."]}}